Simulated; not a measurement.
{"formula": "AgGaO2", "space_group": "Pna2_1", "property": "Seebeck coefficient against doping and temperature", "of": {"carriers": "electrons"}, "method": {"name": "Boltzmann equation at a constant relaxation time, on HSE06's bands with spin–orbit coupling, as our own script fitted them to its levels and r²SCAN's", "program": "The DFT code and BoltzTraP2 26.3.1", "known_error": "In our tests on 16 doped crystals with gaps under 1 eV in r²SCAN, it missed 66 measured coefficients by 20 μV/K in the median, and nine in ten by under 70."}, "notes": ["BoltzTraP2 interpolated the bands from 178 k-points that symmetry leaves distinct, and misses further points near the edges by about 2 meV.", "Each mass is that of one parabolic band with as many electrons and the same conductivity or Seebeck coefficient.", "The values without an axis are for grains of all orientations side by side.", "While one sign of carrier conducts, the coefficient depends on how the relaxation time changes with energy, and not on its length. The second set of values has scattering in proportion to the density of states, which in doped crystals missed measurements by more, nearly always falling short, and sometimes had the wrong sign.", "The highest power factor is sought among the dopings of 10¹⁷ to 10²¹ per cm³ that give the coefficient the carriers' own sign, and leave the Fermi level within 0.5 eV of the gap.", "Doping only moves the Fermi level in the static crystal's bands, which is crude at 10²¹ per cm³. Phonon drag and polarons are left out, and whether the crystal can be so doped or so heated isn't calculated.", "The remaining notes are on the crystal's structure and ground state.", "A real form can lie above another if it is made at high pressure or temperature. DFT can also misrank two forms, as r²SCAN puts rutile above anatase, and hcp Co above bcc.", "r²SCAN puts Cu's and Ag's filled d levels too high, so such a compound's gap is typically 0.8 to 1.5 eV too narrow, and can close."], "caution": "Some of these results are doubtful; see the notes after them.", "values": {"net_doping_per_cm3": [1e+18, 1e+19, 1e+20, 1e+21], "seebeck_coefficient_microvolt_per_K": {"300 K": [-331, -151, -41, null], "600 K": [-422, -230, -80, null], "900 K": [-476, -282, -114, null]}, "seebeck_coefficient_with_scattering_by_density_of_states_microvolt_per_K": {"300 K": [-280, -111, -22, null], "600 K": [-371, -183, -47, null], "900 K": [-424, -231, -72, null]}, "seebeck_coefficient_by_axis_microvolt_per_K": {"a": {"300 K": [-331, -151, -41, null], "600 K": [-422, -231, -80, null], "900 K": [-477, -282, -114, null]}, "b": {"300 K": [-330, -150, -41, null], "600 K": [-422, -230, -79, null], "900 K": [-476, -281, -113, null]}, "c": {"300 K": [-331, -151, -41, null], "600 K": [-422, -231, -80, null], "900 K": [-477, -282, -114, null]}}, "conductivity_over_relaxation_time_1e18_per_ohm_m_s": {"300 K": [0.098, 0.96, 8.7, null], "600 K": [0.094, 0.93, 8.5, null], "900 K": [0.09, 0.9, 8.4, null]}, "conductivity_over_relaxation_time_by_axis_1e18_per_ohm_m_s": {"a": {"300 K": [0.086, 0.85, 7.7, null], "600 K": [0.083, 0.82, 7.6, null], "900 K": [0.08, 0.79, 7.4, null]}, "b": {"300 K": [0.11, 1.1, 9.7, null], "600 K": [0.11, 1.0, 9.5, null], "900 K": [0.1, 1.0, 9.3, null]}, "c": {"300 K": [0.096, 0.95, 8.6, null], "600 K": [0.093, 0.92, 8.5, null], "900 K": [0.09, 0.89, 8.3, null]}}, "fermi_level_above_the_conduction_band_bottom_eV": {"300 K": [-0.03, 0.05, 0.26, null], "600 K": [-0.12, 0.01, 0.25, null], "900 K": [-0.23, -0.04, 0.23, null]}, "conductivity_mass_in_electron_masses": {"300 K": [0.29, 0.29, 0.32, null], "600 K": [0.3, 0.3, 0.33, null], "900 K": [0.31, 0.31, 0.34, null]}, "seebeck_mass_in_electron_masses": {"300 K": [0.28, 0.28, 0.3, null], "600 K": [0.29, 0.29, 0.3, null], "900 K": [0.29, 0.29, 0.3, null]}, "highest_power_factor_over_relaxation_time_1e10_W_per_m_K2_s": {"300 K": 2.2, "600 K": 6.1, "900 K": 11}, "doping_at_that_power_factor_per_cm3": {"300 K": 1e+19, "600 K": 4e+19, "900 K": 7e+19}, "seebeck_coefficient_at_that_power_factor_microvolt_per_K": {"300 K": -133, "600 K": -135, "900 K": -135}, "gap_of_these_bands_eV": 1.78}, "structure": {"cell": {"a": 5.531, "b": 7.161, "c": 5.504}, "sites": [["Ag", "4a", 0.0479, 0.1292, 0], ["Ga", "4a", 0.0624, 0.6243, 0.0035], ["O", "4a", 0.0395, 0.5814, 0.3327], ["O", "4a", 0.1173, 0.1669, 0.4267]], "relaxed_in": "r²SCAN", "starting_structure": "a measured one from the Crystallography Open Database"}, "ground_state": {"method": "r²SCAN", "program": "dft", "energy_above_hull_meV_per_atom": 89, "magnetic_order": "none"}, "notes_on_the_results": {"notes": ["The bands are r²SCAN's, corrected by a fit to HSE06's own levels at 38 k-points. Near the edges the fit misses a point that is left out of it by about 4 meV, on average.", "The bands have a gap of 1.78 eV, against a gap of 0.64 eV in r²SCAN with spin–orbit coupling.", "Within 0.3 eV of their bottom, the conduction bands have minima at Γ (one valley).", "A null Seebeck coefficient at one doping is where the Fermi level would lie over 0.5 eV beyond the gap, which wasn't calculated.", "The remaining notes are on the crystal's structure and ground state.", "The crystal lies 89 meV per atom above another structure of this formula, one from the Materials Project in space group P6_3/mmc."]}, "run_times": {"this_property": ["r²SCAN+SOC single point with band energies, 6 runs (16 atoms, 96 k-points): from 26 s (bands at 8 k-points) to 54 s (bands at 63 k-points) on 16 vCPUs (AMD EPYC), summing to 3.9 min.", "Gaussian-process model of a hybrid's correction to the bands, 3 runs: 1 to 2 s each on 4 vCPUs (Intel Xeon), summing to 5 s.", "HSE06+SOC single point with band energies, 4 runs (16 atoms, 3×3×3 k-mesh, light settings): from 1.9 min (bands at 6 k-points) to 3.2 min (bands at 9 k-points) on 32 vCPUs, summing to 10 min.", "BoltzTraP2, band interpolation and Boltzmann transport (16 atoms, 26 bands, 178 irreducible k-points): 9 s on 4 vCPUs (Intel Xeon).", "BoltzTraP2, band interpolation and search for valleys (16 atoms, 26 bands, 178 irreducible k-points): 3 s on 4 vCPUs (Intel Xeon).", "Together these used 6.5 vCPU-hours."]}}